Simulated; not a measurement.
{"material": "amorphous SiO₂/largely crystalline HfO₂ with an oxide layer of 50% Mg and 50% Zr", "family": "dipole layers between amorphous silica and largely crystalline hafnia", "design": {"dopant": "Zr", "codopant": "Mg", "share": 50}, "added_cations_1e14_per_cm2": {"Mg": 3.63, "Zr": 3.63}, "method": "Learned potentials made this structure. NEP89 quenched the two films, and PET-MAD relaxed them, and then, with every mass set to 25 u, melted the middle of the stack at 5000 K, held it at 3200 K for 4.5 ps, cooled it to 1400 K in 9 ps and then to 100 K, and relaxed it. r²SCAN at 500 eV (PAW, Γ point, dipole correction) then relaxed it for up to 12 steps, towards 0.12 eV/Å. Atoms tagged 0 stayed where the potentials put them, and those tagged 2 moved as one body. The undoped stacks' and crystalline oxides' values were calculated beforehand in the DFT code, with the same PAW files. A threshold shift is the vacuum step of a blank, which is the same stack with a layer of HfO₂, less this stack's.", "check_against_measurements": "This method missed its check: for six elements, differences between mean shifts were 0.32 V off, where 0.25 was allowed and predicting no change gives 0.44. That supports a large change's direction, and not its size. The other quantities are unchecked. No measured shift was compared for Zr.", "limits": "There is no silicon channel, gate metal or fixed charge, and the layer was put at the interface by hand. The potentials have no explicit long-range electrostatics. PET-MAD's energies favour large dipoles more than r²SCAN's do, so it probably exaggerates differences between layers. The slab's free faces can set its gap. The melt's height is fixed by an assumed volume for each oxide, which the added thickness mostly repeats.", "note": "This is one small glass. Its step scatters from glass to glass by 0.6 to 1.2 V, depending on the layer, so only the mean of many is a prediction. A state's shares are as the DFT code divides it among the atoms, and another division would give other shares.", "zero_of_the_shifts": "The blank only adds HfO₂ to HfO₂, which should shift nothing, yet its vacuum step lies 0.26 ± 0.05 V from that of the stack with no layer, for an unknown cause. So the zero of these shifts is unsure by about that much, and those from the blank were mostly more negative than the measured ones. This layer's mean shift is negative from the blank and positive from the stack with no layer, so the calculation doesn't show which way it moves a threshold.", "threshold_shift_of_all_cells_V": {"mean": -0.186, "standard_error": 0.068, "cells": 127, "mean_from_the_stack_with_no_layer": 0.075}, "r2SCAN": {"vacuum_step_hafnia_less_silica_eV": -1.149, "slab_gap_eV": 4.273, "highest_filled_state_shares": {"Si": 0.04, "O": 0.94, "Hf": 0.0, "Zr": 0.01, "Mg": 0.01}, "lowest_empty_state_shares": {"Si": 0.0, "O": 0.4, "Hf": 0.59, "Zr": 0.0, "Mg": 0.0}, "threshold_shift_V": 0.298, "largest_force_left_eV_per_angstrom": 0.45, "dopants": {"Mg": {"effective_coordination_number": 3.58, "oxygen_bond_angstrom": 2.009, "share_of_its_oxygens_on_Si": 0.64, "share_of_its_oxygens_on_Hf": 0.36}, "Zr": {"effective_coordination_number": 4.7, "oxygen_bond_angstrom": 2.045, "share_of_its_oxygens_on_Si": 0.42, "share_of_its_oxygens_on_Hf": 0.53}}, "Si_O_Si_bridges": 42, "oxygens_on_one_Si": 12, "O_O_bonds": 0}, "structure_from_the_learned_potentials": {"cell_angstrom": [10.5, 10.5, 29.0], "elements": "Si O Si O O O O O O Si O O O O Si Si O Si O Si O O O O Si O Si Si O O Si O O Si Si Si O O O Si O Si O O O Si Si Si Si O O O O O O O O O O O Si Si O O Si O O Si O O O O O O O Hf Hf O O Hf O O O Hf O O Hf O Hf O O Hf O Hf O O Hf Hf O O Hf O O Hf O O O O Hf Hf Hf O O O O O Hf O Hf O O O O O O O O Hf Hf O O O Hf Hf Hf O O O O O O Hf Hf O Zr O O Zr O Zr O O O O O Mg O O O Mg Zr O Mg Mg", "tags": "00010100001101010001111001111001111101100101001000011001000111011110001111212111112121212121211111221211212122221112212222211211122122121222122211111111111111111111", "positions_angstrom": [[9.522, 5.212, 6.721], [1.116, 10.161, 7.932], [8.882, 2.516, 6.714], [1.897, 9.196, 11.67], [2.77, 6.05, 5.889], [7.255, 0.353, 12.919], [8.828, 3.955, 5.937], [6.67, 3.954, 9.287], [2.35, 8.626, 6.006], [1.227, 9.735, 6.342], [1.793, 6.585, 12.475], [9.092, 5.175, 13.261], [7.623, 1.512, 6.447], [4.436, 8.107, 10.509], [9.323, 7.994, 6.661], [3.489, 4.517, 9.453], [2.025, 3.406, 5.626], [4.542, 7.228, 9.172], [2.175, 1.933, 7.677], [2.652, 0.136, 11.662], [8.5, 1.204, 10.713], [0.148, 1.234, 9.416], [2.1, 1.172, 12.722], [5.944, 7.46, 8.353], [6.15, 8.318, 6.973], [4.289, 10.291, 12.037], [8.28, 4.353, 12.135], [9.587, 7.858, 9.76], [2.651, 0.643, 10.078], [8.635, 5.38, 8.089], [1.447, 2.0, 6.22], [10.276, 8.264, 12.934], [6.151, 2.098, 11.223], [10.235, 7.95, 14.583], [9.684, 5.067, 14.787], [2.273, 5.057, 12.152], [1.71, 0.561, 5.499], [4.243, 3.13, 9.786], [8.594, 8.231, 14.751], [3.375, 7.465, 6.457], [9.518, 6.581, 5.878], [7.554, 1.579, 11.926], [7.717, 8.217, 6.553], [4.62, 5.701, 9.673], [3.365, 7.484, 8.082], [2.111, 4.739, 6.602], [1.02, 7.858, 11.883], [8.258, 4.146, 9.064], [6.875, 0.624, 7.613], [3.033, 4.495, 7.898], [9.944, 7.774, 8.167], [5.624, 2.72, 14.17], [1.155, 0.993, 15.644], [5.924, 9.937, 7.065], [8.842, 2.826, 8.312], [9.586, 9.435, 10.25], [4.935, 7.755, 6.002], [0.576, 4.932, 7.101], [10.242, 9.147, 5.972], [0.426, 7.315, 10.492], [9.265, 0.369, 9.587], [5.774, 2.656, 9.734], [5.98, 1.523, 8.606], [8.278, 7.19, 10.33], [4.758, 8.656, 12.051], [8.836, 4.342, 10.589], [0.769, 8.841, 15.387], [1.67, 0.915, 8.829], [10.326, 1.927, 6.342], [8.086, 10.448, 8.458], [2.328, 4.816, 10.515], [3.805, 4.999, 12.743], [10.052, 9.015, 17.749], [8.471, 8.835, 19.82], [1.469, 4.637, 23.497], [4.943, 10.03, 17.231], [8.474, 6.082, 21.967], [1.492, 1.526, 19.724], [5.952, 3.23, 17.449], [10.272, 7.794, 19.375], [1.502, 8.754, 19.543], [4.948, 1.049, 19.906], [6.718, 2.247, 21.491], [10.1, 2.252, 19.314], [1.463, 2.194, 23.434], [2.976, 3.015, 15.089], [3.218, 3.49, 23.073], [1.504, 6.173, 19.822], [6.719, 3.497, 23.077], [3.823, 1.358, 17.58], [4.972, 9.888, 23.493], [3.39, 2.258, 19.361], [10.216, 7.489, 21.476], [3.293, 7.915, 19.234], [8.401, 1.065, 19.856], [7.417, 8.516, 17.573], [8.455, 10.164, 18.305], [4.629, 2.502, 16.014], [6.722, 10.216, 21.68], [8.475, 9.894, 23.491], [6.539, 2.243, 19.234], [3.222, 4.961, 21.681], [10.431, 3.715, 15.154], [6.754, 7.58, 19.334], [10.219, 10.216, 21.67], [6.754, 6.043, 17.784], [3.217, 2.24, 21.485], [10.326, 6.413, 17.807], [4.972, 0.831, 21.971], [10.222, 8.743, 23.059], [1.47, 0.828, 21.958], [10.211, 2.243, 21.479], [5.119, 8.833, 19.045], [6.097, 6.475, 14.448], [8.514, 6.25, 19.726], [8.47, 2.201, 23.443], [4.972, 6.079, 21.97], [8.238, 2.828, 12.692], [3.224, 8.742, 23.063], [6.732, 7.495, 21.485], [3.226, 7.488, 21.481], [3.224, 10.212, 21.673], [4.966, 4.64, 23.501], [3.241, 6.491, 17.74], [6.675, 0.623, 17.875], [1.472, 7.446, 23.429], [5.006, 3.624, 19.653], [1.554, 5.334, 18.083], [8.746, 5.086, 18.045], [8.482, 7.451, 23.442], [6.721, 4.967, 21.688], [10.013, 0.969, 17.827], [8.47, 0.835, 21.965], [1.471, 6.074, 21.963], [4.88, 4.962, 18.066], [4.965, 2.197, 23.447], [8.237, 3.446, 19.052], [4.977, 7.447, 23.44], [8.472, 4.645, 23.498], [10.221, 4.961, 21.677], [4.996, 6.359, 19.748], [6.727, 8.744, 23.069], [10.218, 3.491, 23.069], [1.473, 9.888, 23.484], [1.137, 10.091, 16.942], [0.082, 3.932, 18.311], [8.49, 5.385, 15.937], [7.139, 7.255, 15.945], [0.12, 6.404, 14.894], [1.374, 2.457, 14.248], [6.356, 8.352, 12.128], [3.962, 8.034, 13.248], [2.986, 3.898, 18.145], [4.984, 0.533, 15.447], [1.351, 3.964, 12.819], [8.069, 8.997, 12.833], [3.02, 9.307, 17.505], [5.374, 8.345, 16.113], [4.732, 4.792, 15.883], [5.398, 0.809, 13.571], [5.365, 4.663, 13.846], [6.768, 4.99, 12.158], [4.295, 7.335, 14.927], [6.677, 6.662, 11.11]]}, "structure_after_r2SCAN": {"cell_angstrom": [10.5, 10.5, 29.0], "elements": "Si O Si O O O O O O Si O O O O Si Si O Si O Si O O O O Si O Si Si O O Si O O Si Si Si O O O Si O Si O O O Si Si Si Si O O O O O O O O O O O Si Si O O Si O O Si O O O O O O O Hf Hf O O Hf O O O Hf O O Hf O Hf O O Hf O Hf O O Hf Hf O O Hf O O Hf O O O O Hf Hf Hf O O O O O Hf O Hf O O O O O O O O Hf Hf O O O Hf Hf Hf O O O O O O Hf Hf O Zr O O Zr O Zr O O O O O Mg O O O Mg Zr O Mg Mg", "tags": "00010100001101010001111001111001111101100101001000011001000111011110001111212111112121212121211111221211212122221112212222211211122122121222122211111111111111111111", "positions_angstrom": [[9.522, 5.212, 6.721], [1.116, 10.161, 7.932], [8.882, 2.516, 6.714], [1.942, 9.144, 11.614], [2.77, 6.05, 5.889], [7.364, 0.43, 12.866], [8.828, 3.955, 5.937], [6.67, 3.954, 9.287], [2.35, 8.626, 6.006], [1.227, 9.735, 6.342], [1.778, 6.541, 12.414], [9.154, 5.293, 13.088], [7.623, 1.512, 6.447], [4.465, 8.069, 10.53], [9.323, 7.994, 6.661], [3.484, 4.518, 9.43], [2.025, 3.406, 5.626], [4.542, 7.228, 9.172], [2.175, 1.933, 7.677], [2.654, 0.093, 11.611], [8.513, 1.297, 10.626], [0.168, 1.258, 9.411], [2.078, 1.162, 12.62], [5.944, 7.46, 8.353], [6.15, 8.318, 6.973], [4.253, 10.237, 12.033], [8.318, 4.415, 12.035], [9.594, 7.898, 9.754], [2.683, 0.605, 10.036], [8.635, 5.38, 8.089], [1.447, 2.0, 6.22], [10.298, 8.284, 12.826], [6.164, 2.088, 11.223], [10.234, 8.022, 14.474], [9.694, 5.146, 14.62], [2.196, 5.022, 11.967], [1.71, 0.561, 5.499], [4.237, 3.131, 9.796], [8.61, 8.341, 14.606], [3.375, 7.465, 6.457], [9.518, 6.581, 5.878], [7.634, 1.659, 11.883], [7.717, 8.217, 6.553], [4.599, 5.692, 9.639], [3.365, 7.484, 8.082], [2.111, 4.739, 6.602], [1.041, 7.827, 11.819], [8.258, 4.146, 9.064], [6.875, 0.624, 7.613], [3.033, 4.495, 7.898], [9.944, 7.774, 8.167], [5.715, 2.891, 13.95], [1.206, 1.12, 15.478], [5.924, 9.937, 7.065], [8.842, 2.826, 8.312], [9.607, 9.482, 10.245], [4.935, 7.755, 6.002], [0.576, 4.932, 7.101], [10.242, 9.147, 5.972], [0.445, 7.328, 10.42], [9.277, 0.404, 9.556], [5.77, 2.664, 9.73], [5.98, 1.523, 8.606], [8.287, 7.295, 10.406], [4.732, 8.606, 12.1], [8.923, 4.365, 10.523], [0.83, 8.901, 15.211], [1.67, 0.915, 8.829], [10.326, 1.927, 6.342], [8.086, 10.448, 8.458], [2.206, 4.826, 10.34], [3.759, 4.882, 12.402], [9.786, 9.199, 17.278], [8.249, 9.058, 19.328], [1.302, 4.864, 23.045], [4.978, 9.979, 16.82], [8.308, 6.31, 21.515], [1.331, 1.675, 19.285], [5.814, 3.554, 16.998], [10.043, 8.03, 18.931], [1.276, 9.061, 18.932], [4.807, 1.277, 19.487], [6.551, 2.474, 21.039], [9.942, 2.438, 18.887], [1.296, 2.421, 22.983], [3.106, 3.134, 14.769], [3.051, 3.717, 22.622], [1.414, 6.473, 19.323], [6.552, 3.724, 22.626], [3.719, 1.484, 17.215], [4.806, 10.115, 23.042], [3.218, 2.441, 18.907], [10.049, 7.716, 21.024], [3.079, 8.114, 18.776], [8.236, 1.249, 19.416], [6.991, 8.944, 17.134], [8.254, 10.431, 17.826], [4.683, 2.448, 15.704], [6.556, 10.444, 21.229], [8.308, 10.122, 23.04], [6.358, 2.478, 18.812], [3.056, 5.188, 21.23], [10.521, 3.848, 15.028], [6.553, 7.832, 18.916], [10.052, 10.443, 21.218], [6.644, 6.297, 17.41], [3.05, 2.467, 21.034], [10.096, 6.634, 17.445], [4.806, 1.058, 21.52], [10.056, 8.97, 22.608], [1.303, 1.055, 21.507], [10.044, 2.47, 21.028], [4.918, 9.042, 18.764], [6.386, 6.503, 13.946], [8.338, 6.491, 19.356], [8.304, 2.428, 22.991], [4.806, 6.306, 21.518], [8.327, 2.902, 12.63], [3.057, 8.969, 22.612], [6.566, 7.722, 21.033], [3.059, 7.715, 21.029], [3.058, 10.44, 21.221], [4.8, 4.867, 23.05], [3.022, 6.734, 17.152], [6.512, 0.974, 17.376], [1.305, 7.674, 22.978], [4.827, 3.829, 19.197], [1.346, 5.569, 17.585], [8.566, 5.265, 17.73], [8.315, 7.678, 22.99], [6.555, 5.194, 21.236], [9.848, 1.172, 17.399], [8.303, 1.062, 21.513], [1.305, 6.301, 21.511], [4.66, 5.188, 17.646], [4.798, 2.424, 22.996], [8.082, 3.624, 18.706], [4.811, 7.674, 22.988], [8.305, 4.872, 23.047], [10.054, 5.188, 21.226], [4.775, 6.563, 19.264], [6.561, 8.972, 22.618], [10.051, 3.718, 22.618], [1.306, 10.115, 23.033], [1.058, 10.197, 16.75], [-0.071, 4.175, 18.022], [8.43, 5.405, 15.67], [6.963, 7.341, 15.538], [0.145, 6.476, 14.806], [1.421, 2.539, 14.077], [6.35, 8.495, 12.135], [3.994, 7.841, 13.246], [2.785, 4.147, 17.772], [4.985, 0.556, 15.067], [1.236, 3.94, 12.598], [8.139, 9.083, 12.659], [2.997, 9.413, 17.114], [5.16, 8.257, 15.742], [4.524, 5.326, 15.494], [5.434, 0.959, 13.22], [5.29, 4.818, 13.611], [6.787, 4.958, 11.959], [3.686, 7.192, 15.095], [6.692, 6.77, 11.202]]}, "run_times": ["melt and quench of 2 cells with the learned potential PET-MAD, 64 runs (164 atoms): 2,145 to 4,724 s each on 4 vCPUs (AMD EPYC, Intel Xeon).", "r²SCAN relaxation, 127 runs (164 atoms): 98 to 1,416 s each on 16 vCPUs (AMD EPYC, Intel Xeon).", "HSE06 single point, 4 runs (164 atoms): 370 to 740 s each on 16 vCPUs (AMD EPYC, Intel Xeon)."]}